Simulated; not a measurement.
{"formula": "Tl10Hg3Cl16", "space_group": "I4/m", "property": "band gap under pressure", "method": {"name": "r²SCAN+rVV10, from cells of slightly less and more volume with the shape and atoms relaxed, at 0 K", "program": "dft", "known_error": "In our tests of r²SCAN on nine mostly stiff crystals without moments, the gap's dE/d ln V was on average 1.0 eV from the measured one and its dE/dP 7 meV per GPa, though a soft crystal's error per GPa can be many times that."}, "notes": ["The slopes leave out spin–orbit coupling, which can change them.", "The remaining notes are on the crystal's structure and ground state.", "Without spin–orbit coupling, the gap in r²SCAN+rVV10 of a halide of Tl or Pb is typically about 10% too narrow."], "structure": {"cell": {"a": 8.306, "c": 23.699}, "sites": [["Tl", "4e", 0, 0, 0.2632], ["Tl", "16i", 0.1326, 0.3363, 0.4105], ["Hg", "2a", 0, 0, 0], ["Hg", "4d", 0, 0.5, 0.25], ["Cl", "4e", 0, 0, 0.1002], ["Cl", "4e", 0, 0, 0.3993], ["Cl", "8h", 0.1512, 0.3257, 0], ["Cl", "16i", 0.173, 0.665, 0.3148]], "relaxed_in": "r²SCAN+rVV10", "starting_structure": "a calculated one from the Materials Project"}, "values": {"gap_slope_with_pressure_meV_per_GPa": -167, "gap_slope_with_log_volume_eV": 3.76, "least_direct_gap_slope_with_log_volume_eV": 3.76, "hydrostatic_bulk_modulus_GPa": 22.6}, "ground_state": {"method": "r²SCAN+rVV10", "program": "dft", "energy_above_hull_meV_per_atom": 9, "band_gap_eV": 2.7, "band_gap_with_spin_orbit_eV": 2.65, "magnetic_order": "none"}, "notes_on_the_results": {"notes": ["With 2% less and more volume (steps of 0.02 in ln V), and the shape and atoms relaxed, the pressure changes by +0.48 and −0.42 GPa, which is a bulk modulus of 22.6 GPa. Each 1% of volume changes a by 0.38% and c by 0.23%.", "The r²SCAN+rVV10 gap changes by −78 meV when squeezed and by +73 meV when stretched, so dE/d ln V is 3.76 eV and dE/dP is −166.8 meV per GPa.", "The least direct gap changes by −80 meV when squeezed and by +70 meV when stretched, so its dE/d ln V is 3.76 eV and its dE/dP is −166.6 meV per GPa."]}, "run_times": {"this_property": ["r²SCAN+rVV10 relaxation in a fixed cell, 7 runs (29 atoms, 75 k-points): from 19 s (1 step) to 46 s (5 steps) on 16 vCPUs, summing to 3.6 min.", "r²SCAN+rVV10 single point with band energies, 3 runs (29 atoms, 16 k-points, bands at 16 k-points): 10 to 13 s each on 16 vCPUs (AMD EPYC), summing to 34 s.", "Together these used 67 vCPU-minutes."]}}